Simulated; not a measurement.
{"formula": "MnSe2", "space_group": "Pa-3", "property": "relaxed structure and ground state", "method": {"name": "PBE0", "program": "dft", "in_general": "The crystal is relaxed with density functional theory in a plane-wave PAW code, using PBE0, a hybrid functional with a quarter of exact exchange, with spin. DFT starts from a learned potential's guess (PET-MAD or PET-OMat) where that lies near the starting structure, and from the starting structure too where the guess goes far. A few collinear magnetic orders are tried wherever a moment survives, and the relaxation keeps the starting symmetry unless such an order lowers it. All this is at 0 K, for perfectly ordered crystals, without zero-point energy, spin–orbit coupling, a Hubbard U or long-range dispersion forces. Here r²SCAN relaxes each crystal first and searches its magnetic orders. PBE0 then relaxes it again on a coarser k-mesh, and its energy is corrected to the usual mesh by the change that r²SCAN shows between the two. In HSE06, where we tested it, that leaves an error of about 2 meV per atom in an insulator, and up to 20 in a metal. Where both functionals give a crystal no moments and a gap of over 0.15 eV, and r²SCAN shows that the coarser mesh displaces its structure, that is corrected in the same way."}, "values": {"volume_Å3_per_atom": 22.4, "density_g_per_cm3": 5.26, "formation_energy_eV_per_atom": -0.722, "band_gap_eV": 2.42, "least_direct_gap_eV": 2.68, "magnetic_order": "antiferromagnetic", "net_spin_moment_μB_per_formula_unit": 0.0, "largest_atomic_spin_moment_μB": 4.49}, "structure": {"cell": {"a": 6.454}, "sites": [["Mn", "4a", 0, 0, 0], ["Se", "8c", 0.3943, 0.3943, 0.3943]], "relaxed_in": "PBE0", "starting_structure": "a measured one from the Crystallography Open Database", "before_relaxation": {"space_group": "Pa-3", "cell": {"a": 6.417}, "sites": [["Mn", "4a", 0, 0, 0], ["Se", "8c", 0.393, 0.393, 0.393]]}}, "measured": ["Measured at an unlisted temperature: a = 6.417 Å (Elliott, Journal of the American Chemical Society, 1937; COD 1010097). Cells that old were often given in kX units, and so may be 0.2% too short. The relaxed volume is 1.7% larger. In the measured cell, the relaxed fractional coordinates put every atom within 0.02 Å of its measured place."], "notes_on_the_results": {"notes": ["Relaxed MnSe₂: space group Pa-3, 12 atoms in the primitive cell, 22.40 Å³ per atom, 5.26 g/cm³", "Neighbours: Mn has 6 Se at 2.72 Å [MnSe₆ octahedron, angles 86 to 94°]. Se has 1 Se at 2.36 Å and 3 Mn at 2.72 Å.", "DFT ends in this structure both from the starting structure and from a learned potential's guess.", "Formation energy: −0.722 eV per atom, from antiferromagnetic δ-Mn (space group Im-3m, not its usual form) and trigonal Se (space group P3_121).", "Magnetism: antiferromagnetic, with no net moment. Spins are opposed in 2/3 of the Mn–Mn pairs at 4.56 Å and in 1/3 at 6.45 Å. The moments within atomic spheres, whose radii are about 0.4 of each atom's shortest bond and so grow with it, are Mn ±4.49 μB. r²SCAN searched the magnetic orders from seven collinear starts, and its best with opposed spins was then relaxed in PBE0, as were parallel spins. In PBE0 it lies 59 meV per Mn below them. In r²SCAN itself, the best order with opposed spins lies 103 meV per Mn below parallel spins.", "r²SCAN had relaxed the crystal to 21.91 Å³ per atom.", "Band gap (PBE0): 2.42 eV, indirect. The least direct gap is 2.68 eV. That is in the zone of the magnetic cell, which is twice as large as the crystal's primitive cell and folds its bands. On this structure r²SCAN's gap is 0.91 eV, and its least direct gap is 1.14 eV."]}, "run_times": {"this_calculation": ["r²SCAN single point, 15 runs (spin-polarised): from 5 s (12 atoms, 32 k-points) to 19 s (24 atoms, 16 k-points) on 4 vCPUs (AMD EPYC), summing to 2.5 min.", "r²SCAN single point, 24 runs (spin-polarised): from 4 s (24 atoms, 3×3×3 k-mesh, light settings) to 72 s (24 atoms, 216 k-points) on 16 vCPUs, summing to 6.6 min.", "r²SCAN relaxation, 10 runs (spin-polarised): from 6 s (12 atoms, 5×5×5 k-mesh, 4 steps) to 3.0 min (24 atoms, 72 k-points, 8 steps) on 16 vCPUs, summing to 8.8 min.", "r²SCAN relaxation (12 atoms, 54 k-points, spin-polarised, 4 steps): 16 s on 4 vCPUs (AMD EPYC).", "PBE0 single point (24 atoms, 16 k-points, spin-polarised): 42 s on 32 vCPUs (AMD EPYC).", "PBE0 single point, 2 runs (spin-polarised): 44 s (12 atoms, 32 k-points) and 90 s (24 atoms, 18 k-points) on 16 vCPUs (AMD EPYC).", "PBEsol+U single point, 3 runs (spin-polarised): from 6 s (12 atoms, 3×3×3 k-mesh) to 13 s (24 atoms, 8 k-points) on 4 vCPUs (AMD EPYC), summing to 26 s.", "PBE0 single point (24 atoms, 16 k-points, spin-polarised): 4.7 min on 32 vCPUs (AMD EPYC).", "PBE0 single point (12 atoms, 32 k-points, spin-polarised): 45 s on 16 vCPUs (AMD EPYC).", "PBEsol+U search for the lowest filling of the orbitals (12 atoms, 3×3×3 k-mesh, spin-polarised, light settings): 12 s on 4 vCPUs (AMD EPYC).", "PBE0 relaxation (24 atoms, 16 k-points, spin-polarised, 4 steps): 2.9 min on 32 vCPUs (Intel Xeon).", "PBE0 relaxation (12 atoms, 32 k-points, spin-polarised, 4 steps): 88 s on 16 vCPUs (AMD EPYC).", "r²SCAN single point with band energies, 2 runs (24 atoms, 64 k-points, spin-polarised): 45 s (bands at 45 k-points) and 2.6 min (bands at 70 k-points) on 16 vCPUs.", "PBE0 single point with band energies (24 atoms, 18 k-points, bands at 6 k-points, spin-polarised): 1.7 min on 32 vCPUs (AMD EPYC).", "Together these used 12 vCPU-hours."]}}